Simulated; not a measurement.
{"material": "amorphous Mg₀.₈La₀.₂O₁.₁ on GaN", "family": "amorphous insulators on GaN and silicon carbide", "design": {"channel": "GaN", "host": "Mg", "guest": "La", "share": 0.2, "nitrogen": 0}, "what": "one periodic stack of amorphous Mg₀.₈La₀.₂O₁.₁ and GaN(0001), with two interfaces", "formula": "Ga120La12Mg48H18N120O75", "method": "Quenched from the melt with the learned potential PET-MAD, and partly relaxed in r²SCAN with the channel's inner planes held. The barriers use this stack's line-up, HSE06 edges for the channel, and dielectric-dependent PBE0 edges for the vibrating glass. The channel is two mirrored halves, whose backs are capped with hydrogen and face each other across a gap.", "check_against_measurements": {"summary": "Barriers for holes were compared with 18 photoemission values from three groups, mostly of simple oxides on GaN. A change of insulator within one group's values was 0.63 eV off, against 1.03 eV for predicting no change, but among the metal oxides alone it was hardly better than predicting no change. Barriers for electrons failed the same check (1.6 eV off, no better than no change), and oxynitrides, the interface's own dipole and the other properties are unchecked.", "properties": {"barrier for holes": {"bar": "missed, with an error in a change of 0.63 eV, where 0.5 was allowed and predicting no change gives 1.03", "least_change_taken_as_resolved": "0.65 eV"}}, "failed": {"barrier for electrons": "an error in a change of 1.63 eV, against a bar of 0.50 and 1.60 for predicting no change"}}, "known_limit": "Against 12 measured cases on GaN and SiC, ten of this method's conduction edges were within about 0.8 eV, as often high as low. MgO's was about 3 eV too low, and that of an oxide of Al and Ti 1.5 eV too high. So a change in the barrier for electrons between insulators was no better than predicting none.", "caveats": ["By our own rule, a cell is partly crystallised if its cations' strongest Bragg peak is over half a perfect crystal's. Glassy ones have 0.15 to 0.4 of it, and some lie between.", "The hybrid's gaps of these glasses can miss those of real films by about 2 eV either way. Silica's is 9.9 eV against a measured 8.9 (Afanas'ev and Stesmans, 2000), and MgO's barriers on GaN are 2.3 eV for holes and 0.1 for electrons, against a measured 1.2 and 2.8 (Supardan and colleagues, 2019)."], "why_null": "On GaN, this method put the conduction edge about 3 eV too low for MgO, and 1.5 eV too high for an oxide of Al and Ti, so it gives no barrier for electrons for insulators like those.", "against_photoemission": "This very pair wasn't compared. In the check's MgO on GaN, the insulator's conduction edge over the channel's valence edge is 2.91 eV below one group's measured value, and the barrier for holes is 1.12 eV above one group's measured value. This design may miss by another amount.", "quench_ps": 13.8, "partly_crystallised": false, "strongest_bragg_peak_of_the_cations": 0.263, "barriers_ev": {"electrons": null, "holes": 1.166}, "r2scan_gap_at_one_k_point_ev": 1.872, "largest_force_left_ev_angstrom": 0.115, "structure_from_learned_potential": {"lattice_angstrom": [[9.567, 5.524, 0.0], [-9.567, 5.524, 0.0], [0.0, 0.0, 47.233]], "sites_fractional": [["Ga", 0.9925, 0.5032, 0.5965], ["Ga", 0.1673, 0.8385, 0.5945], ["Ga", 0.0069, 0.0076, 0.5911], ["Ga", 0.1672, 0.3437, 0.5958], ["Ga", 0.3324, 0.6686, 0.5849], ["Ga", 0.3356, 0.169, 0.596], ["Ga", 0.5048, 0.501, 0.5947], ["Ga", 0.6702, 0.8375, 0.5931], ["Ga", 0.4945, 0.9962, 0.5927], ["Ga", 0.6667, 0.3292, 0.5945], ["Ga", 0.8334, 0.6724, 0.5947], ["Ga", 0.8368, 0.1723, 0.5921], ["N", 0.1633, 0.6675, 0.5813], ["N", 0.3321, 0.0034, 0.58], ["N", 0.1748, 0.1798, 0.581], ["N", 0.3372, 0.5028, 0.5806], ["N", 0.5012, 0.8335, 0.579], ["N", 0.5013, 0.3336, 0.5812], ["N", 0.6658, 0.6689, 0.5803], ["N", 0.8361, 0.0036, 0.5795], ["N", 0.6642, 0.163, 0.5796], ["N", 0.8293, 0.5013, 0.581], ["N", 0.002, 0.8368, 0.5795], ["N", 0.0027, 0.3429, 0.5807], ["Ga", 0.1631, 0.6665, 0.5385], ["Ga", 0.3329, 0.001, 0.539], ["Ga", 0.1689, 0.169, 0.5394], ["Ga", 0.334, 0.4977, 0.5384], ["Ga", 0.5026, 0.8356, 0.5375], ["Ga", 0.5002, 0.3327, 0.5396], ["Ga", 0.6668, 0.6666, 0.5392], ["Ga", 0.8338, 0.0005, 0.5385], ["Ga", 0.6665, 0.1667, 0.5387], ["Ga", 0.8324, 0.5, 0.5396], ["Ga", 0.9998, 0.8333, 0.5388], ["Ga", 0.0009, 0.3351, 0.5393], ["N", 0.0, 0.5, 0.5255], ["N", 0.1667, 0.8333, 0.5255], ["N", 0.0, 0.0, 0.5255], ["N", 0.1667, 0.3333, 0.5255], ["N", 0.3333, 0.6667, 0.5255], ["N", 0.3333, 0.1667, 0.5255], ["N", 0.5, 0.5, 0.5255], ["N", 0.6667, 0.8333, 0.5255], ["N", 0.5, 0.0, 0.5255], ["N", 0.6667, 0.3333, 0.5255], ["N", 0.8333, 0.6667, 0.5255], ["N", 0.8333, 0.1667, 0.5255], ["Ga", 0.0, 0.5, 0.4841], ["Ga", 0.1667, 0.8333, 0.4841], ["Ga", 0.0, 0.0, 0.4841], ["Ga", 0.1667, 0.3333, 0.4841], ["Ga", 0.3333, 0.6667, 0.4841], ["Ga", 0.3333, 0.1667, 0.4841], ["Ga", 0.5, 0.5, 0.4841], ["Ga", 0.6667, 0.8333, 0.4841], ["Ga", 0.5, 0.0, 0.4841], ["Ga", 0.6667, 0.3333, 0.4841], ["Ga", 0.8333, 0.6667, 0.4841], ["Ga", 0.8333, 0.1667, 0.4841], ["N", 0.1667, 0.6667, 0.4705], ["N", 0.3333, 1.0, 0.4705], ["N", 0.1667, 0.1667, 0.4705], ["N", 0.3333, 0.5, 0.4705], ["N", 0.5, 0.8333, 0.4705], ["N", 0.5, 0.3333, 0.4705], ["N", 0.6667, 0.6667, 0.4705], ["N", 0.8333, 1.0, 0.4705], ["N", 0.6667, 0.1667, 0.4705], ["N", 0.8333, 0.5, 0.4705], ["N", 0.0, 0.8333, 0.4705], ["N", 1.0, 0.3333, 0.4705], ["Ga", 0.1667, 0.6667, 0.4291], ["Ga", 0.3333, 1.0, 0.4291], ["Ga", 0.1667, 0.1667, 0.4291], ["Ga", 0.3333, 0.5, 0.4291], ["Ga", 0.5, 0.8333, 0.4291], ["Ga", 0.5, 0.3333, 0.4291], ["Ga", 0.6667, 0.6667, 0.4291], ["Ga", 0.8333, 1.0, 0.4291], ["Ga", 0.6667, 0.1667, 0.4291], ["Ga", 0.8333, 0.5, 0.4291], ["Ga", 0.0, 0.8333, 0.4291], ["Ga", 1.0, 0.3333, 0.4291], ["N", 0.0, 0.5, 0.4155], ["N", 0.1667, 0.8333, 0.4155], ["N", 0.0, 0.0, 0.4155], ["N", 0.1667, 0.3333, 0.4155], ["N", 0.3333, 0.6667, 0.4155], ["N", 0.3333, 0.1667, 0.4155], ["N", 0.5, 0.5, 0.4155], ["N", 0.6667, 0.8333, 0.4155], ["N", 0.5, 0.0, 0.4155], ["N", 0.6667, 0.3333, 0.4155], ["N", 0.8333, 0.6667, 0.4155], ["N", 0.8333, 0.1667, 0.4155], ["Ga", 0.0, 0.5, 0.3741], ["Ga", 0.1667, 0.8333, 0.3741], ["Ga", 0.0, 0.0, 0.3741], ["Ga", 0.1667, 0.3333, 0.3741], ["Ga", 0.3333, 0.6667, 0.3741], ["Ga", 0.3333, 0.1667, 0.3741], ["Ga", 0.5, 0.5, 0.3741], ["Ga", 0.6667, 0.8333, 0.3741], ["Ga", 0.5, 0.0, 0.3741], ["Ga", 0.6667, 0.3333, 0.3741], ["Ga", 0.8333, 0.6667, 0.3741], ["Ga", 0.8333, 0.1667, 0.3741], ["N", 0.1667, 0.6667, 0.3605], ["N", 0.3333, 1.0, 0.3605], ["N", 0.1667, 0.1667, 0.3605], ["N", 0.3333, 0.5, 0.3605], ["N", 0.5, 0.8333, 0.3605], ["N", 0.5, 0.3333, 0.3605], ["N", 0.6667, 0.6667, 0.3605], ["N", 0.8333, 1.0, 0.3605], ["N", 0.6667, 0.1667, 0.3605], ["N", 0.8333, 0.5, 0.3605], ["N", 0.0, 0.8333, 0.3605], ["N", 1.0, 0.3333, 0.3605], ["H", 0.3333, 1.0, 0.3389], ["H", 0.1667, 0.1667, 0.3389], ["H", 0.3333, 0.5, 0.3389], ["H", 0.5, 0.8333, 0.3389], ["H", 0.6667, 0.6667, 0.3389], ["H", 0.6667, 0.1667, 0.3389], ["H", 0.8333, 0.5, 0.3389], ["H", 0.0, 0.8333, 0.3389], ["H", 1.0, 0.3333, 0.3389], ["Ga", 0.9962, 0.497, 0.0007], ["Ga", 0.1685, 0.8309, 0.0009], ["Ga", 0.0048, 0.0003, 0.9994], ["Ga", 0.1647, 0.3306, 0.0017], ["Ga", 0.3313, 0.6627, 0.9995], ["Ga", 0.3336, 0.1656, 0.9974], ["Ga", 0.4997, 0.4988, 0.0015], ["Ga", 0.6679, 0.8262, 0.9987], ["Ga", 0.4977, 0.9968, 0.9982], ["Ga", 0.6658, 0.3283, 0.9995], ["Ga", 0.8363, 0.6658, 0.0001], ["Ga", 0.8338, 0.1627, 0.0011], ["N", 0.1656, 0.6627, 0.0139], ["N", 0.3344, 0.0013, 0.0128], ["N", 0.1692, 0.1651, 0.0136], ["N", 0.3328, 0.4982, 0.0142], ["N", 0.5013, 0.8304, 0.0122], ["N", 0.4988, 0.3293, 0.0128], ["N", 0.6687, 0.6638, 0.0139], ["N", 0.8338, 0.9944, 0.0129], ["N", 0.6649, 0.1619, 0.0131], ["N", 0.8304, 0.4972, 0.0138], ["N", 0.0011, 0.8324, 0.0135], ["N", 0.9982, 0.3315, 0.0143], ["Ga", 0.1668, 0.6661, 0.0551], ["Ga", 0.3341, 0.001, 0.0544], ["Ga", 0.1675, 0.1661, 0.0548], ["Ga", 0.3333, 0.5002, 0.0553], ["Ga", 0.5004, 0.8333, 0.0541], ["Ga", 0.4995, 0.3321, 0.0545], ["Ga", 0.6674, 0.6668, 0.0551], ["Ga", 0.8335, 0.9988, 0.0546], ["Ga", 0.666, 0.1659, 0.0546], ["Ga", 0.8328, 0.4997, 0.055], ["Ga", 0.0, 0.8333, 0.0549], ["Ga", 0.9998, 0.3333, 0.0554], ["N", 0.0, 0.5, 0.0685], ["N", 0.1667, 0.8333, 0.0685], ["N", 0.0, 0.0, 0.0685], ["N", 0.1667, 0.3333, 0.0685], ["N", 0.3333, 0.6667, 0.0685], ["N", 0.3333, 0.1667, 0.0685], ["N", 0.5, 0.5, 0.0685], ["N", 0.6667, 0.8333, 0.0685], ["N", 0.5, 0.0, 0.0685], ["N", 0.6667, 0.3333, 0.0685], ["N", 0.8333, 0.6667, 0.0685], ["N", 0.8333, 0.1667, 0.0685], ["Ga", 0.0, 0.5, 0.11], ["Ga", 0.1667, 0.8333, 0.11], ["Ga", 0.0, 0.0, 0.11], ["Ga", 0.1667, 0.3333, 0.11], ["Ga", 0.3333, 0.6667, 0.11], ["Ga", 0.3333, 0.1667, 0.11], ["Ga", 0.5, 0.5, 0.11], ["Ga", 0.6667, 0.8333, 0.11], ["Ga", 0.5, 0.0, 0.11], ["Ga", 0.6667, 0.3333, 0.11], ["Ga", 0.8333, 0.6667, 0.11], ["Ga", 0.8333, 0.1667, 0.11], ["N", 0.1667, 0.6667, 0.1235], ["N", 0.3333, 1.0, 0.1235], ["N", 0.1667, 0.1667, 0.1235], ["N", 0.3333, 0.5, 0.1235], ["N", 0.5, 0.8333, 0.1235], ["N", 0.5, 0.3333, 0.1235], ["N", 0.6667, 0.6667, 0.1235], ["N", 0.8333, 1.0, 0.1235], ["N", 0.6667, 0.1667, 0.1235], ["N", 0.8333, 0.5, 0.1235], ["N", 0.0, 0.8333, 0.1235], ["N", 1.0, 0.3333, 0.1235], ["Ga", 0.1667, 0.6667, 0.165], ["Ga", 0.3333, 1.0, 0.165], ["Ga", 0.1667, 0.1667, 0.165], ["Ga", 0.3333, 0.5, 0.165], ["Ga", 0.5, 0.8333, 0.165], ["Ga", 0.5, 0.3333, 0.165], ["Ga", 0.6667, 0.6667, 0.165], ["Ga", 0.8333, 1.0, 0.165], ["Ga", 0.6667, 0.1667, 0.165], ["Ga", 0.8333, 0.5, 0.165], ["Ga", 0.0, 0.8333, 0.165], ["Ga", 1.0, 0.3333, 0.165], ["N", 0.0, 0.5, 0.1785], ["N", 0.1667, 0.8333, 0.1785], ["N", 0.0, 0.0, 0.1785], ["N", 0.1667, 0.3333, 0.1785], ["N", 0.3333, 0.6667, 0.1785], ["N", 0.3333, 0.1667, 0.1785], ["N", 0.5, 0.5, 0.1785], ["N", 0.6667, 0.8333, 0.1785], ["N", 0.5, 0.0, 0.1785], ["N", 0.6667, 0.3333, 0.1785], ["N", 0.8333, 0.6667, 0.1785], ["N", 0.8333, 0.1667, 0.1785], ["Ga", 0.0, 0.5, 0.2199], ["Ga", 0.1667, 0.8333, 0.2199], ["Ga", 0.0, 0.0, 0.2199], ["Ga", 0.1667, 0.3333, 0.2199], ["Ga", 0.3333, 0.6667, 0.2199], ["Ga", 0.3333, 0.1667, 0.2199], ["Ga", 0.5, 0.5, 0.2199], ["Ga", 0.6667, 0.8333, 0.2199], ["Ga", 0.5, 0.0, 0.2199], ["Ga", 0.6667, 0.3333, 0.2199], ["Ga", 0.8333, 0.6667, 0.2199], ["Ga", 0.8333, 0.1667, 0.2199], ["N", 0.1667, 0.6667, 0.2335], ["N", 0.3333, 1.0, 0.2335], ["N", 0.1667, 0.1667, 0.2335], ["N", 0.3333, 0.5, 0.2335], ["N", 0.5, 0.8333, 0.2335], ["N", 0.5, 0.3333, 0.2335], ["N", 0.6667, 0.6667, 0.2335], ["N", 0.8333, 1.0, 0.2335], ["N", 0.6667, 0.1667, 0.2335], ["N", 0.8333, 0.5, 0.2335], ["N", 0.0, 0.8333, 0.2335], ["N", 1.0, 0.3333, 0.2335], ["H", 0.3333, 1.0, 0.2551], ["H", 0.1667, 0.1667, 0.2551], ["H", 0.3333, 0.5, 0.2551], ["H", 0.5, 0.8333, 0.2551], ["H", 0.6667, 0.6667, 0.2551], ["H", 0.6667, 0.1667, 0.2551], ["H", 0.8333, 0.5, 0.2551], ["H", 0.0, 0.8333, 0.2551], ["H", 1.0, 0.3333, 0.2551], ["Mg", 0.2201, 0.1017, 0.8574], ["Mg", 0.4429, 0.8875, 0.7649], ["La", 0.8669, 0.1897, 0.8766], ["O", 0.2811, 0.2365, 0.8249], ["O", 0.7665, 0.6358, 0.7969], ["O", 0.2681, 0.7788, 0.7438], ["O", 0.73, 0.1662, 0.6814], ["O", 0.1673, 0.4242, 0.8305], ["O", 0.4717, 0.5743, 0.857], ["O", 0.6871, 0.8389, 0.8247], ["O", 0.841, 0.1624, 0.9621], ["Mg", 0.9138, 0.1951, 0.6977], ["O", 0.9195, 0.9089, 0.7387], ["La", 0.8164, 0.5353, 0.8774], ["Mg", 0.8598, 0.8566, 0.6991], ["La", 0.5091, 0.8119, 0.8626], ["Mg", 0.328, 0.3491, 0.9461], ["O", 0.65, 0.7823, 0.762], ["O", 0.5036, 0.493, 0.6339], ["O", 0.6368, 0.453, 0.8464], ["Mg", 0.3207, 0.8134, 0.9384], ["O", 0.05, 0.4409, 0.7478], ["Mg", 0.0839, 0.219, 0.8207], ["Mg", 0.1804, 0.818, 0.8866], ["Mg", 0.4712, 0.6405, 0.9392], ["O", 0.8419, 0.666, 0.9599], ["O", 0.3512, 0.4653, 0.9127], ["O", 0.4762, 0.9644, 0.6309], ["Mg", 0.619, 0.2079, 0.7748], ["O", 0.2661, 0.1562, 0.7394], ["O", 0.9916, 0.4029, 0.6873], ["O", 0.5011, 0.5008, 0.9621], ["O", 0.0037, 0.8225, 0.9124], ["O", 0.3844, 0.7749, 0.8002], ["La", 0.4971, 0.1832, 0.9193], ["Mg", 0.4772, 0.4399, 0.8852], ["Mg", 0.3492, 0.4413, 0.8287], ["Mg", 0.4814, 0.2749, 0.835], ["O", 0.2727, 0.7364, 0.8605], ["O", 0.6571, 0.2929, 0.6331], ["O", 0.7174, 0.2045, 0.9106], ["Mg", 0.829, 0.349, 0.6595], ["O", 0.9837, 0.4931, 0.9612], ["O", 0.6741, 0.8044, 0.9588], ["O", 0.8355, 0.1729, 0.6307], ["O", 0.0198, 0.0082, 0.9597], ["Mg", 0.5877, 0.0652, 0.7082], ["O", 0.6001, 0.5182, 0.7419], ["O", 0.1807, 0.3856, 0.6344], ["O", 0.8689, 0.149, 0.7377], ["Mg", 0.0008, 0.1679, 0.9417], ["La", 0.1945, 0.517, 0.8823], ["Mg", 0.8917, 0.5605, 0.7864], ["O", 0.9871, 0.7937, 0.6849], ["O", 0.9124, 0.6381, 0.7476], ["O", 0.3874, 0.9981, 0.6923], ["O", 0.5411, 0.8823, 0.7235], ["Mg", 0.1422, 0.4844, 0.9449], ["O", 0.4, 0.2318, 0.8755], ["O", 0.9767, 0.5139, 0.6356], ["O", 0.1418, 0.2795, 0.7071], ["O", 0.0267, 0.3294, 0.9146], ["Mg", 0.2181, 0.7802, 0.8242], ["O", 0.8474, 0.7034, 0.6322], ["Mg", 0.624, 0.5035, 0.7023], ["O", 0.8114, 0.3612, 0.7778], ["Mg", 0.8463, 0.0128, 0.6442], ["O", 0.1529, 0.8977, 0.8485], ["Mg", 0.936, 0.908, 0.8835], ["Mg", 0.2695, 0.1596, 0.7839], ["Mg", 0.0507, 0.1269, 0.7407], ["Mg", 0.1263, 0.5077, 0.6564], ["O", 0.1414, 0.6494, 0.914], ["O", 0.6721, 0.3335, 0.9601], ["Mg", 0.5692, 0.4644, 0.782], ["Mg", 0.4171, 0.1692, 0.7152], ["Mg", 0.8652, 0.8426, 0.9417], ["O", 0.4862, 0.9871, 0.959], ["O", 0.9405, 0.4248, 0.864], ["O", 0.8379, 0.7411, 0.8587], ["O", 0.3192, 0.6491, 0.9603], ["La", 0.8382, 0.4111, 0.7277], ["O", 0.1005, 0.2157, 0.7785], ["O", 0.3472, 0.168, 0.636], ["O", 0.4483, 0.5365, 0.7954], ["O", 0.3087, 0.9643, 0.9124], ["O", 0.021, 0.0638, 0.8528], ["O", 0.6498, 0.6959, 0.695], ["O", 0.751, 0.4606, 0.682], ["Mg", 0.647, 0.1097, 0.6443], ["O", 0.1464, 0.9439, 0.7862], ["O", 0.341, 0.5357, 0.7335], ["La", 0.2327, 0.5544, 0.7779], ["Mg", 0.1624, 0.4715, 0.713], ["O", 0.4924, 0.2614, 0.7924], ["La", 0.1082, 0.8567, 0.7392], ["La", 0.5057, 0.6743, 0.6584], ["O", 0.4769, 0.7846, 0.9116], ["Mg", 0.8338, 0.3186, 0.9437], ["O", 0.3268, 0.1735, 0.9564], ["La", 0.9642, 0.872, 0.8184], ["Mg", 0.3318, 0.3558, 0.726], ["O", 0.6693, 0.8539, 0.6319], ["Mg", 0.5488, 0.7406, 0.7963], ["O", 0.8678, 0.9976, 0.9107], ["La", 0.1798, 0.2132, 0.6631], ["O", 0.1594, 0.3282, 0.9626], ["Mg", 0.5356, 0.6785, 0.7308], ["O", 0.5909, 0.2059, 0.7333], ["O", 0.8991, 0.2128, 0.816], ["O", 0.1691, 0.8504, 0.6328], ["Mg", 0.5262, 0.3408, 0.652], ["O", 0.4363, 0.3333, 0.6907], ["Mg", 0.3372, 0.9864, 0.6513], ["Mg", 0.9327, 0.2613, 0.7729], ["O", 0.6535, 0.0459, 0.8553], ["Mg", 0.3494, 0.8018, 0.7063], ["Mg", 0.7164, 0.0364, 0.8171], ["Mg", 0.72, 0.9689, 0.7496], ["La", 0.6603, 0.98, 0.9334], ["Mg", 0.0152, 0.6739, 0.9425], ["O", 0.0604, 0.6072, 0.8071], ["O", 0.6274, 0.0323, 0.7798], ["Mg", 0.777, 0.7077, 0.7567], ["Mg", 0.8972, 0.618, 0.6619], ["O", 0.0204, 0.029, 0.6298], ["O", 0.6332, 0.4579, 0.9089], ["Mg", 0.9858, 0.42, 0.8253], ["O", 0.9287, 0.04, 0.6808], ["Mg", 0.0153, 0.8669, 0.6464], ["Mg", 0.6631, 0.6399, 0.8355], ["Mg", 0.6676, 0.501, 0.9485], ["O", 0.1712, 0.826, 0.9623], ["O", 0.2864, 0.6382, 0.68], ["Mg", 0.174, 0.9787, 0.9411]]}, "structure_after_r2scan": {"lattice_angstrom": [[9.567, 5.524, 0.0], [-9.567, 5.524, 0.0], [0.0, 0.0, 47.233]], "sites_fractional": [["Ga", 0.9944, 0.5028, 0.5972], ["Ga", 0.1678, 0.8375, 0.5947], ["Ga", 0.0077, 0.0072, 0.5916], ["Ga", 0.1678, 0.3421, 0.5962], ["Ga", 0.3335, 0.6684, 0.5858], ["Ga", 0.3361, 0.1677, 0.5963], ["Ga", 0.5051, 0.4996, 0.5952], ["Ga", 0.6709, 0.8374, 0.5935], ["Ga", 0.4951, 0.9959, 0.5929], ["Ga", 0.6678, 0.3291, 0.595], ["Ga", 0.8337, 0.671, 0.5953], ["Ga", 0.8382, 0.1723, 0.5925], ["N", 0.1643, 0.667, 0.5813], ["N", 0.3326, 0.0028, 0.58], ["N", 0.1754, 0.1788, 0.5812], ["N", 0.3377, 0.5022, 0.5809], ["N", 0.5021, 0.8336, 0.5792], ["N", 0.5021, 0.3326, 0.5814], ["N", 0.6665, 0.6684, 0.5807], ["N", 0.8372, 0.0035, 0.5797], ["N", 0.6656, 0.1633, 0.5799], ["N", 0.8311, 0.501, 0.5815], ["N", 0.002, 0.836, 0.5798], ["N", 0.0041, 0.3427, 0.5809], ["Ga", 0.1633, 0.6664, 0.5388], ["Ga", 0.3329, 0.001, 0.5392], ["Ga", 0.169, 0.169, 0.5396], ["Ga", 0.334, 0.4977, 0.5387], ["Ga", 0.5025, 0.8355, 0.5378], ["Ga", 0.5003, 0.3325, 0.5399], ["Ga", 0.667, 0.6666, 0.5395], ["Ga", 0.8339, 0.0006, 0.5387], ["Ga", 0.6666, 0.1668, 0.539], ["Ga", 0.8327, 0.5, 0.54], ["Ga", 0.9997, 0.8331, 0.5391], ["Ga", 0.0011, 0.3353, 0.5396], ["N", 0.0, 0.5, 0.5255], ["N", 0.1667, 0.8333, 0.5255], ["N", 0.0, 0.0, 0.5255], ["N", 0.1667, 0.3333, 0.5255], ["N", 0.3333, 0.6667, 0.5255], ["N", 0.3333, 0.1667, 0.5255], ["N", 0.5, 0.5, 0.5255], ["N", 0.6667, 0.8333, 0.5255], ["N", 0.5, 0.0, 0.5255], ["N", 0.6667, 0.3333, 0.5255], ["N", 0.8333, 0.6667, 0.5255], ["N", 0.8333, 0.1667, 0.5255], ["Ga", 0.0, 0.5, 0.4841], ["Ga", 0.1667, 0.8333, 0.4841], ["Ga", 0.0, 0.0, 0.4841], ["Ga", 0.1667, 0.3333, 0.4841], ["Ga", 0.3333, 0.6667, 0.4841], ["Ga", 0.3333, 0.1667, 0.4841], ["Ga", 0.5, 0.5, 0.4841], ["Ga", 0.6667, 0.8333, 0.4841], ["Ga", 0.5, 0.0, 0.4841], ["Ga", 0.6667, 0.3333, 0.4841], ["Ga", 0.8333, 0.6667, 0.4841], ["Ga", 0.8333, 0.1667, 0.4841], ["N", 0.1667, 0.6667, 0.4705], ["N", 0.3333, 1.0, 0.4705], ["N", 0.1667, 0.1667, 0.4705], ["N", 0.3333, 0.5, 0.4705], ["N", 0.5, 0.8333, 0.4705], ["N", 0.5, 0.3333, 0.4705], ["N", 0.6667, 0.6667, 0.4705], ["N", 0.8333, 1.0, 0.4705], ["N", 0.6667, 0.1667, 0.4705], ["N", 0.8333, 0.5, 0.4705], ["N", 0.0, 0.8333, 0.4705], ["N", 1.0, 0.3333, 0.4705], ["Ga", 0.1667, 0.6667, 0.4291], ["Ga", 0.3333, 1.0, 0.4291], ["Ga", 0.1667, 0.1667, 0.4291], ["Ga", 0.3333, 0.5, 0.4291], ["Ga", 0.5, 0.8333, 0.4291], ["Ga", 0.5, 0.3333, 0.4291], ["Ga", 0.6667, 0.6667, 0.4291], ["Ga", 0.8333, 1.0, 0.4291], ["Ga", 0.6667, 0.1667, 0.4291], ["Ga", 0.8333, 0.5, 0.4291], ["Ga", 0.0, 0.8333, 0.4291], ["Ga", 1.0, 0.3333, 0.4291], ["N", 0.0, 0.5, 0.4155], ["N", 0.1667, 0.8333, 0.4155], ["N", 0.0, 0.0, 0.4155], ["N", 0.1667, 0.3333, 0.4155], ["N", 0.3333, 0.6667, 0.4155], ["N", 0.3333, 0.1667, 0.4155], ["N", 0.5, 0.5, 0.4155], ["N", 0.6667, 0.8333, 0.4155], ["N", 0.5, 0.0, 0.4155], ["N", 0.6667, 0.3333, 0.4155], ["N", 0.8333, 0.6667, 0.4155], ["N", 0.8333, 0.1667, 0.4155], ["Ga", 0.0, 0.5, 0.3741], ["Ga", 0.1667, 0.8333, 0.3741], ["Ga", 0.0, 0.0, 0.3741], ["Ga", 0.1667, 0.3333, 0.3741], ["Ga", 0.3333, 0.6667, 0.3741], ["Ga", 0.3333, 0.1667, 0.3741], ["Ga", 0.5, 0.5, 0.3741], ["Ga", 0.6667, 0.8333, 0.3741], ["Ga", 0.5, 0.0, 0.3741], ["Ga", 0.6667, 0.3333, 0.3741], ["Ga", 0.8333, 0.6667, 0.3741], ["Ga", 0.8333, 0.1667, 0.3741], ["N", 0.1667, 0.6667, 0.3605], ["N", 0.3333, 1.0, 0.3605], ["N", 0.1667, 0.1667, 0.3605], ["N", 0.3333, 0.5, 0.3605], ["N", 0.5, 0.8333, 0.3605], ["N", 0.5, 0.3333, 0.3605], ["N", 0.6667, 0.6667, 0.3605], ["N", 0.8333, 1.0, 0.3605], ["N", 0.6667, 0.1667, 0.3605], ["N", 0.8333, 0.5, 0.3605], ["N", 0.0, 0.8333, 0.3605], ["N", 1.0, 0.3333, 0.3605], ["H", 0.3333, 1.0, 0.3389], ["H", 0.1667, 0.1667, 0.3389], ["H", 0.3333, 0.5, 0.3389], ["H", 0.5, 0.8333, 0.3389], ["H", 0.6667, 0.6667, 0.3389], ["H", 0.6667, 0.1667, 0.3389], ["H", 0.8333, 0.5, 0.3389], ["H", 0.0, 0.8333, 0.3389], ["H", 1.0, 0.3333, 0.3389], ["Ga", 0.995, 0.4974, 0.0006], ["Ga", 0.1666, 0.8307, 0.0011], ["Ga", 0.003, 0.0004, 0.9996], ["Ga", 0.1621, 0.3303, 0.0018], ["Ga", 0.3296, 0.6631, 0.9996], ["Ga", 0.3324, 0.1664, 0.9978], ["Ga", 0.4978, 0.4995, 0.0015], ["Ga", 0.6657, 0.8265, 0.9986], ["Ga", 0.4963, 0.9969, 0.9981], ["Ga", 0.6651, 0.3291, 0.9993], ["Ga", 0.8346, 0.666, 0.0004], ["Ga", 0.8315, 0.1625, 0.0009], ["N", 0.1641, 0.6628, 0.0141], ["N", 0.3332, 0.0014, 0.0129], ["N", 0.1678, 0.1654, 0.0137], ["N", 0.3307, 0.4981, 0.0142], ["N", 0.4998, 0.8307, 0.0123], ["N", 0.4982, 0.3304, 0.0129], ["N", 0.667, 0.6643, 0.0139], ["N", 0.8323, 0.9947, 0.013], ["N", 0.6634, 0.1624, 0.0131], ["N", 0.8296, 0.4975, 0.0139], ["N", 0.9997, 0.8328, 0.0138], ["N", 0.9961, 0.3314, 0.0144], ["Ga", 0.1665, 0.666, 0.055], ["Ga", 0.334, 0.0011, 0.0543], ["Ga", 0.1673, 0.1662, 0.0548], ["Ga", 0.333, 0.5002, 0.0552], ["Ga", 0.5003, 0.8333, 0.054], ["Ga", 0.4995, 0.3323, 0.0544], ["Ga", 0.6671, 0.6669, 0.055], ["Ga", 0.8331, 0.9988, 0.0545], ["Ga", 0.6658, 0.166, 0.0545], ["Ga", 0.8327, 0.4996, 0.0549], ["Ga", 0.9999, 0.8334, 0.0549], ["Ga", 0.9994, 0.3334, 0.0552], ["N", 0.0, 0.5, 0.0685], ["N", 0.1667, 0.8333, 0.0685], ["N", 0.0, 0.0, 0.0685], ["N", 0.1667, 0.3333, 0.0685], ["N", 0.3333, 0.6667, 0.0685], ["N", 0.3333, 0.1667, 0.0685], ["N", 0.5, 0.5, 0.0685], ["N", 0.6667, 0.8333, 0.0685], ["N", 0.5, 0.0, 0.0685], ["N", 0.6667, 0.3333, 0.0685], ["N", 0.8333, 0.6667, 0.0685], ["N", 0.8333, 0.1667, 0.0685], ["Ga", 0.0, 0.5, 0.11], ["Ga", 0.1667, 0.8333, 0.11], ["Ga", 0.0, 0.0, 0.11], ["Ga", 0.1667, 0.3333, 0.11], ["Ga", 0.3333, 0.6667, 0.11], ["Ga", 0.3333, 0.1667, 0.11], ["Ga", 0.5, 0.5, 0.11], ["Ga", 0.6667, 0.8333, 0.11], ["Ga", 0.5, 0.0, 0.11], ["Ga", 0.6667, 0.3333, 0.11], ["Ga", 0.8333, 0.6667, 0.11], ["Ga", 0.8333, 0.1667, 0.11], ["N", 0.1667, 0.6667, 0.1235], ["N", 0.3333, 1.0, 0.1235], ["N", 0.1667, 0.1667, 0.1235], ["N", 0.3333, 0.5, 0.1235], ["N", 0.5, 0.8333, 0.1235], ["N", 0.5, 0.3333, 0.1235], ["N", 0.6667, 0.6667, 0.1235], ["N", 0.8333, 1.0, 0.1235], ["N", 0.6667, 0.1667, 0.1235], ["N", 0.8333, 0.5, 0.1235], ["N", 0.0, 0.8333, 0.1235], ["N", 1.0, 0.3333, 0.1235], ["Ga", 0.1667, 0.6667, 0.165], ["Ga", 0.3333, 1.0, 0.165], ["Ga", 0.1667, 0.1667, 0.165], ["Ga", 0.3333, 0.5, 0.165], ["Ga", 0.5, 0.8333, 0.165], ["Ga", 0.5, 0.3333, 0.165], ["Ga", 0.6667, 0.6667, 0.165], ["Ga", 0.8333, 1.0, 0.165], ["Ga", 0.6667, 0.1667, 0.165], ["Ga", 0.8333, 0.5, 0.165], ["Ga", 0.0, 0.8333, 0.165], ["Ga", 1.0, 0.3333, 0.165], ["N", 0.0, 0.5, 0.1785], ["N", 0.1667, 0.8333, 0.1785], ["N", 0.0, 0.0, 0.1785], ["N", 0.1667, 0.3333, 0.1785], ["N", 0.3333, 0.6667, 0.1785], ["N", 0.3333, 0.1667, 0.1785], ["N", 0.5, 0.5, 0.1785], ["N", 0.6667, 0.8333, 0.1785], ["N", 0.5, 0.0, 0.1785], ["N", 0.6667, 0.3333, 0.1785], ["N", 0.8333, 0.6667, 0.1785], ["N", 0.8333, 0.1667, 0.1785], ["Ga", 0.0, 0.5, 0.2199], ["Ga", 0.1667, 0.8333, 0.2199], ["Ga", 0.0, 0.0, 0.2199], ["Ga", 0.1667, 0.3333, 0.2199], ["Ga", 0.3333, 0.6667, 0.2199], ["Ga", 0.3333, 0.1667, 0.2199], ["Ga", 0.5, 0.5, 0.2199], ["Ga", 0.6667, 0.8333, 0.2199], ["Ga", 0.5, 0.0, 0.2199], ["Ga", 0.6667, 0.3333, 0.2199], ["Ga", 0.8333, 0.6667, 0.2199], ["Ga", 0.8333, 0.1667, 0.2199], ["N", 0.1667, 0.6667, 0.2335], ["N", 0.3333, 1.0, 0.2335], ["N", 0.1667, 0.1667, 0.2335], ["N", 0.3333, 0.5, 0.2335], ["N", 0.5, 0.8333, 0.2335], ["N", 0.5, 0.3333, 0.2335], ["N", 0.6667, 0.6667, 0.2335], ["N", 0.8333, 1.0, 0.2335], ["N", 0.6667, 0.1667, 0.2335], ["N", 0.8333, 0.5, 0.2335], ["N", 0.0, 0.8333, 0.2335], ["N", 1.0, 0.3333, 0.2335], ["H", 0.3333, 1.0, 0.2551], ["H", 0.1667, 0.1667, 0.2551], ["H", 0.3333, 0.5, 0.2551], ["H", 0.5, 0.8333, 0.2551], ["H", 0.6667, 0.6667, 0.2551], ["H", 0.6667, 0.1667, 0.2551], ["H", 0.8333, 0.5, 0.2551], ["H", 0.0, 0.8333, 0.2551], ["H", 1.0, 0.3333, 0.2551], ["Mg", 0.206, 0.1107, 0.8593], ["Mg", 0.4481, 0.8918, 0.764], ["La", 0.8625, 0.1911, 0.8759], ["O", 0.2738, 0.2385, 0.826], ["O", 0.772, 0.6439, 0.7969], ["O", 0.2686, 0.7735, 0.7439], ["O", 0.7322, 0.164, 0.6817], ["O", 0.1635, 0.4299, 0.8274], ["O", 0.4536, 0.5776, 0.8591], ["O", 0.6906, 0.8504, 0.8239], ["O", 0.8352, 0.1602, 0.962], ["Mg", 0.9135, 0.1887, 0.6982], ["O", 0.9246, 0.9026, 0.7392], ["La", 0.8067, 0.541, 0.8766], ["Mg", 0.8639, 0.8515, 0.6997], ["La", 0.4895, 0.8167, 0.8601], ["Mg", 0.3224, 0.3492, 0.9465], ["O", 0.655, 0.7831, 0.7607], ["O", 0.5045, 0.4887, 0.6342], ["O", 0.6231, 0.4534, 0.8465], ["Mg", 0.3164, 0.8144, 0.9381], ["O", 0.048, 0.4286, 0.7507], ["Mg", 0.0773, 0.2212, 0.8215], ["Mg", 0.1676, 0.823, 0.8875], ["Mg", 0.4643, 0.6415, 0.9385], ["O", 0.8381, 0.6665, 0.9606], ["O", 0.337, 0.467, 0.9139], ["O", 0.4777, 0.9682, 0.6311], ["Mg", 0.6138, 0.2079, 0.7753], ["O", 0.2649, 0.1462, 0.742], ["O", 0.9994, 0.3982, 0.6882], ["O", 0.496, 0.5013, 0.9623], ["O", 0.9926, 0.8135, 0.9127], ["O", 0.4003, 0.7823, 0.799], ["La", 0.4925, 0.1852, 0.9193], ["Mg", 0.4658, 0.4441, 0.8863], ["Mg", 0.3451, 0.4445, 0.8294], ["Mg", 0.4705, 0.2728, 0.8363], ["O", 0.2549, 0.7497, 0.8585], ["O", 0.6605, 0.2953, 0.6337], ["O", 0.7095, 0.2017, 0.9108], ["Mg", 0.8348, 0.3481, 0.6601], ["O", 0.9827, 0.493, 0.9612], ["O", 0.6691, 0.8049, 0.9588], ["O", 0.8379, 0.1744, 0.6311], ["O", 0.0161, 0.0065, 0.9601], ["Mg", 0.5862, 0.065, 0.7078], ["O", 0.5907, 0.5077, 0.7432], ["O", 0.1804, 0.3796, 0.635], ["O", 0.8702, 0.1462, 0.7379], ["Mg", 0.9948, 0.1659, 0.9412], ["La", 0.1868, 0.5264, 0.8816], ["Mg", 0.8904, 0.5644, 0.7863], ["O", 0.9943, 0.7943, 0.6852], ["O", 0.911, 0.6333, 0.7468], ["O", 0.3853, 0.9954, 0.6927], ["O", 0.5408, 0.8838, 0.7234], ["Mg", 0.1411, 0.4838, 0.944], ["O", 0.3883, 0.2355, 0.8773], ["O", 0.9825, 0.5126, 0.6365], ["O", 0.1457, 0.27, 0.7092], ["O", 0.0165, 0.3297, 0.9148], ["Mg", 0.1842, 0.8025, 0.8239], ["O", 0.8473, 0.6987, 0.633], ["Mg", 0.6261, 0.4948, 0.7038], ["O", 0.8046, 0.3633, 0.7788], ["Mg", 0.8481, 0.014, 0.6448], ["O", 0.1193, 0.9049, 0.8531], ["Mg", 0.936, 0.9078, 0.8831], ["Mg", 0.2599, 0.1433, 0.7868], ["Mg", 0.0465, 0.1164, 0.7418], ["Mg", 0.1332, 0.5059, 0.6573], ["O", 0.139, 0.6516, 0.9143], ["O", 0.671, 0.3358, 0.9601], ["Mg", 0.5726, 0.4605, 0.7841], ["Mg", 0.4131, 0.1625, 0.7161], ["Mg", 0.861, 0.8424, 0.9413], ["O", 0.4839, 0.9853, 0.9592], ["O", 0.9381, 0.4319, 0.864], ["O", 0.8205, 0.744, 0.8581], ["O", 0.3155, 0.6501, 0.9607], ["La", 0.8401, 0.4042, 0.7288], ["O", 0.0685, 0.1593, 0.7824], ["O", 0.3469, 0.1654, 0.6365], ["O", 0.4738, 0.5477, 0.8005], ["O", 0.3008, 0.9662, 0.9133], ["O", 0.0098, 0.0806, 0.8549], ["O", 0.6543, 0.6889, 0.6966], ["O", 0.7587, 0.4594, 0.6836], ["Mg", 0.649, 0.1117, 0.6444], ["O", 0.1534, 0.923, 0.7916], ["O", 0.3387, 0.5284, 0.7361], ["La", 0.23, 0.5724, 0.7803], ["Mg", 0.1599, 0.4563, 0.716], ["O", 0.4846, 0.2539, 0.7941], ["La", 0.1108, 0.8535, 0.7416], ["La", 0.5157, 0.6725, 0.6595], ["O", 0.4662, 0.785, 0.9103], ["Mg", 0.8335, 0.3183, 0.9426], ["O", 0.3243, 0.1748, 0.9572], ["La", 0.9377, 0.8839, 0.8182], ["Mg", 0.3379, 0.352, 0.7286], ["O", 0.672, 0.856, 0.6324], ["Mg", 0.5579, 0.747, 0.7951], ["O", 0.8663, 0.9966, 0.9113], ["La", 0.1817, 0.2115, 0.6643], ["O", 0.1531, 0.3259, 0.9629], ["Mg", 0.5334, 0.6662, 0.7319], ["O", 0.589, 0.2036, 0.7335], ["O", 0.8929, 0.2172, 0.817], ["O", 0.1684, 0.8482, 0.6329], ["Mg", 0.5246, 0.3361, 0.6523], ["O", 0.4371, 0.3283, 0.6917], ["Mg", 0.3357, 0.9829, 0.6517], ["Mg", 0.9237, 0.2496, 0.7743], ["O", 0.6422, 0.0486, 0.855], ["Mg", 0.3504, 0.7984, 0.706], ["Mg", 0.71, 0.0417, 0.817], ["Mg", 0.7173, 0.9683, 0.7486], ["La", 0.6554, 0.9778, 0.9321], ["Mg", 0.0103, 0.6733, 0.9424], ["O", 0.0569, 0.6117, 0.8071], ["O", 0.6324, 0.0382, 0.7788], ["Mg", 0.777, 0.704, 0.7562], ["Mg", 0.9025, 0.6168, 0.6628], ["O", 0.0204, 0.0276, 0.6303], ["O", 0.6259, 0.463, 0.9091], ["Mg", 0.978, 0.4233, 0.8248], ["O", 0.928, 0.0343, 0.6815], ["Mg", 0.0146, 0.8648, 0.6466], ["Mg", 0.6428, 0.6356, 0.8351], ["Mg", 0.6637, 0.5027, 0.9487], ["O", 0.1658, 0.8252, 0.9626], ["O", 0.2992, 0.6394, 0.6793], ["Mg", 0.1705, 0.9799, 0.9419]]}, "definitions": "The barrier for holes is the channel's valence edge less the insulator's, and that for electrons is the insulator's conduction edge less the channel's. By our own rule, the glass's valence edge passes over one filled level for every 20 anions, which in oxides usually puts it 0.2 to 0.7 eV under the highest, and with nitrogen can put it further. Its conduction edge passes over up to as many empty levels that are spread over fewer than ten atoms.", "run_times": ["r²SCAN and HSE06 on the channel's crystal (4 atoms): 11 s on 16 vCPUs (Intel Xeon).", "melt, quench and vibrations of the glass with PET-MAD, 6 runs (126 atoms): 1,002 to 2,464 s each on 4 vCPUs (AMD EPYC, Intel Xeon).", "r²SCAN relaxation of the glass in the DFT code, 6 runs (126 atoms): 178 to 383 s each on 16 vCPUs (AMD EPYC, Intel Xeon).", "levels of the glass in the DFT code, once with HSE06 and twice with dielectric-dependent PBE0, 6 runs (126 atoms): 284 to 640 s each on 16 vCPUs (AMD EPYC, Intel Xeon).", "melt and quench of the insulator on the channel with PET-MAD, 10 runs (303 atoms): 754 to 2,238 s each on 16 vCPUs (AMD EPYC, Intel Xeon).", "r²SCAN relaxation of the stack in the DFT code, 10 runs (393 atoms): 368 to 1,108 s each on 16 vCPUs (AMD EPYC, Intel Xeon)."]}